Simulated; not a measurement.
{"formula": "Cd2(AsO4)F", "space_group": "C2/c", "property": "electric field gradients and quadrupole couplings", "method": {"name": "r²SCAN", "program": "dft", "known_error": "In our tests on 74 crystals, 83 quadrupole couplings of various elements lay typically 10% from the measured ones, and within 25% four times in five, though small ones can be far off."}, "notes": ["The gradients are for atoms at rest. Vzz is the tensor's principal value of largest size. A coupling is the size of eQVzz/h, for the isotope's tabulated quadrupole moment Q (Stone, IAEA, INDC(NDS)-0833, 2021). A site's number counts its element's sites in the structure's order.", "The remaining notes are on the crystal's structure and ground state.", "The gap in r²SCAN is typically 20 to 30% too narrow, by our tests."], "structure": {"cell": {"a": 14.292, "b": 6.872, "c": 10.762, "beta": 120.62}, "sites": [["Cd", "8f", 0.0513, 0.2413, 0.4893], ["Cd", "8f", 0.153, 0.395, 0.8478], ["As", "8f", 0.1771, 0.0929, 0.3073], ["O", "8f", 0.0824, 0.0332, 0.1365], ["O", "8f", 0.1305, 0.2872, 0.3565], ["O", "8f", 0.1937, 0.0879, 0.9228], ["O", "8f", 0.2049, 0.3508, 0.6846], ["F", "8f", 0.0114, 0.4156, 0.8894]], "relaxed_in": "r²SCAN", "starting_structure": "a measured one from the Crystallography Open Database"}, "values": {"sites": {"Cd1": {"Vzz_1e21_V_per_m2": 10.0, "asymmetry": 0.59}, "Cd2": {"Vzz_1e21_V_per_m2": -8.06, "asymmetry": 0.76}, "As": {"Vzz_1e21_V_per_m2": 1.52, "asymmetry": 0.75, "Vzz_axis": "towards a neighbouring O", "isotope": "75As", "quadrupole_coupling_size_MHz": 11.4, "highest_NQR_line_MHz": 6.22}, "O1": {"Vzz_1e21_V_per_m2": 12.3, "asymmetry": 0.56, "isotope": "17O", "quadrupole_coupling_size_MHz": 7.6, "highest_NQR_line_MHz": 2.16}, "O2": {"Vzz_1e21_V_per_m2": 12.1, "asymmetry": 0.58, "isotope": "17O", "quadrupole_coupling_size_MHz": 7.49, "highest_NQR_line_MHz": 2.12}, "O3": {"Vzz_1e21_V_per_m2": 12.0, "asymmetry": 0.48, "isotope": "17O", "quadrupole_coupling_size_MHz": 7.45, "highest_NQR_line_MHz": 2.15}, "O4": {"Vzz_1e21_V_per_m2": 12.8, "asymmetry": 0.45, "isotope": "17O", "quadrupole_coupling_size_MHz": 7.9, "highest_NQR_line_MHz": 2.28}, "F": {"Vzz_1e21_V_per_m2": 2.98, "asymmetry": 0.45}}}, "ground_state": {"method": "r²SCAN", "program": "dft", "energy_above_hull_meV_per_atom": 0, "magnetic_order": "none"}, "notes_on_the_results": {"notes": ["By Löwdin's projections, As's p orbital along the axis of Vzz holds 0.67 electrons, and the two across it 0.67 each on average. These counts move charge from anions to cations, so they compare only between sites with like neighbours, and to about 0.03 electron. In our tests an imbalance of under 0.2 electron followed the gradient poorly."]}, "run_times": {"this_property": ["r²SCAN single point with electric field gradients (32 atoms, 100 k-points): 16 s on 16 vCPUs (AMD EPYC).", "r²SCAN single point (32 atoms, 100 k-points): 31 s on 16 vCPUs (AMD EPYC).", "Together these used 13 vCPU-minutes."]}}